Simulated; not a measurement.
{"formula": "Ba2SrO3", "space_group": "Immm", "property": "point defect", "of": {"defect": "Cl on O's site", "site": ["O", "4j", 0.5, 0, 0.154]}, "method": {"name": "HSE06 supercell at one k-point, with the atoms held where r²SCAN left them after a search in PBEsol, and corrected for its size", "program": "VASP 6.6.1, with our DFT code for the band gap and the permittivities, and pydefect 0.10.1 for the correction", "known_error": "Twenty donors' levels were 0.13 eV from measured ones on average, but the eight deeper than 0.1 eV were 0.3 off and the worst 1.2."}, "notes": ["Charges from +1 to −1 were calculated, in a supercell of 54 atoms whose images lie 11.4 Å apart. There, at one mean-value k-point, away from Γ, VASP relaxed eleven defect structures with PBEsol, and then, with r²SCAN, the best at each charge that the defect held. A relaxation stops, often at its first step in the second functional, once it is predicted to gain under 4 meV more in the first or 8 meV in the second, and that gain is counted. One that runs out of steps may have up to 50 meV left. The size correction (after Kumagai and Oba) uses a static permittivity of 35 to 44 by axis. Of two sites it is on the one that is lowest at a charge of +1, by 0.00 eV in PBEsol. Its other charges were started only there, and on another site its levels may differ.", "Only the nearest neighbours are listed, so longer bonds may be left out.", "The remaining notes are on the crystal's structure and ground state.", "The gap in r²SCAN is typically 20 to 30% too narrow, by our tests."], "caution": "Some of these results are doubtful; see the notes after them.", "values": {"host_band_gap_eV": 3.54, "stable_charges": [1, 0], "further_charges_may_be_stable": true, "transition_levels": [{"charges": "+1/0", "above_valence_band_eV": 3.54, "below_conduction_band_eV": 0.0, "kind": "shallow donor"}]}, "structure": {"cell": {"a": 3.813, "b": 5.417, "c": 11.556}, "sites": [["Ba", "4i", 0, 0, 0.3346], ["Sr", "2a", 0, 0, 0], ["O", "2d", 0.5, 0, 0.5], ["O", "4j", 0.5, 0, 0.154]], "relaxed_in": "r²SCAN", "starting_structure": "a calculated one from the Alexandria database"}, "ground_state": {"method": "r²SCAN", "program": "our DFT code", "energy_above_hull_meV_per_atom": 21, "magnetic_order": "none"}, "notes_on_the_results": {"notes": ["VASP then ran HSE06 on two of the defect's structures and on the perfect cell, with the atoms held. Those are the states that were stable in r²SCAN or might become so, and the hybrid hasn't tested any other charge. The valence-band top is the perfect cell's highest level, moved by r²SCAN's step from its k-point to the true top, and the gap of 3.5 eV is HSE06's by our DFT code.", "As the Fermi level rises through the gap, the defect's charge goes from +1 to 0. (+1/0) is shallow: no deeper state of its electron was found, and a hydrogen-like model with a calculated band mass of 0.49 free-electron masses binds it by under 0.01 eV. No negative state was found to be stable in the gap.", "Counting from the valence-band top, the study from r²SCAN's energies, in the same gap, has (+1/0) shallow, under 0.01 eV from the conduction-band bottom by a hydrogen-like model.", "At a charge of +1, it has 2 Sr at 2.81 Å and 4 Ba at 2.95 to 3.03 Å, where O had 2 Sr at 2.61 Å and 4 Ba at 2.71 to 2.83 Å.", "In HSE06 some of the charge is in a band at a charge of 0, so that state is left out.", "At a charge of −1 the extra electrons spread widely from each of the search's usual starting structures that settled in PBEsol, whose conduction band lies too low. So four distorted starting structures were relaxed again at a k-point where that band lies 0.24 eV higher. None gave a settled structure with those electrons localised in the gap. A DX centre isn't ruled out.", "These further numbers aren't settled. A state at a charge of 0 isn't counted, since some of the charge is in a band. If it is counted, then by HSE06's own states, at +1 and 0, (+1/0) lies 0.15 eV inside the conduction band. The energy of so spread an electron depends on the cell. At its one k-point, the perfect crystal's lowest empty level lies 0.43 eV above the conduction-band bottom, and the electron gains up to 0.12 eV by exchange with itself.", "A shallow level's depth isn't the hybrid's own, since the model takes its mass and permittivity from the study in r²SCAN. HSE06 often makes so wide a gap too narrow, by a few tenths of an eV or, in the widest, by over 2 eV, so levels may lie further from one edge or both than is given, and one just inside the true gap may be missed.", "Another form of this crystal is 2 meV per atom lower, so this one may be unstable to a distortion that this supercell can't hold."]}, "run_times": {"this_property": ["Our DFT code, r²SCAN single point (6 atoms, 72 k-points): 7 s on 4 vCPUs (AMD EPYC).", "Our DFT code, HSE06 single point (6 atoms, 72 k-points): 13 s on 16 vCPUs (AMD EPYC).", "Our DFT code, r²SCAN single point with band energies (6 atoms, 144 k-points, bands at 4 k-points): 7 s on 4 vCPUs (AMD EPYC).", "Our DFT code, r²SCAN DFPT Γ-point phonons, permittivity and Born charges with their ground state (6 atoms, 128 k-points, further k-points of its own for the field's response): 13 s on 16 vCPUs (AMD EPYC).", "pydefect, finite-size charge corrections, 11 runs: 2 s each on 4 vCPUs (AMD EPYC), summing to 22 s.", "Its runs, timed or not, include those on the perfect crystal, and the semilocal search for the defect's structures."]}}